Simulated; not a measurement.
{"formula": "Li3Y2PuTe6", "space_group": "C2/m", "property": "effective masses", "method": {"name": "r²SCAN+rVV10 without spin–orbit coupling or phonons, as the bare bands' conductivity masses, averaged over each edge's carriers at 300 K", "program": "The DFT code and BoltzTraP2 26.3.1", "known_error": "We have no test on magnets or on bands as narrow as its electrons', whose masses depend strongly on the functional, and whose real carriers often hop as small polarons."}, "notes": ["A carrier's mass is the harmonic mean over directions.", "The distance to the next band is the least at one k-point, among the states within 0.1 eV of the edge.", "The moments are held in their order, which a real crystal may have lost at 300 K. Another order, even of nearly the same energy, can halve or double a heavy mass.", "Values are capped at 50 mₑ. A heavier mass is only rough, and the interpolation's noise can make it far too light.", "In reality an actinide's 5f bands are much changed by spin–orbit coupling and by correlation, which are left out, so the figures for any edge that is made of them are only a rough guide.", "The remaining notes are on the crystal's structure and ground state.", "A partly filled 5f shell has several states in r²SCAN, and a calculation can end in one that is up to 0.1 eV per atom above the lowest, with another gap and another ranking of the magnetic orders.", "With moments on an open 5f shell, the gap in r²SCAN+rVV10 was typically one to two thirds of HSE06's in our tests, both without spin–orbit coupling, which may narrow them.", "r²SCAN+rVV10 can choose the wrong magnetic order, or give one to a crystal that really has none."], "caution": "Some of these results are doubtful; see the notes after them.", "structure": {"cell": {"a": 7.562, "b": 13.067, "c": 7.436, "beta": 109.61}, "sites": [["Li", "2a", 0, 0, 0], ["Li", "4g", 0, 0.3332, 0], ["Y", "4h", 0, 0.1667, 0.5], ["Pu", "2d", 0, 0.5, 0.5], ["Te", "4i", 0.2461, 0, 0.757], ["Te", "8j", 0.2459, 0.1692, 0.2438]], "relaxed_in": "r²SCAN+rVV10", "starting_structure": "a calculated one from the Alexandria database"}, "values": {"electron_mass_mₑ": 12, "electron_masses_by_direction_mₑ": {"along b": 5.8, "along a": 17, "normal to the ab plane": "over 50"}, "electron_density_of_states_mass_mₑ": 13, "effective_density_of_conduction_states_at_300_K_per_cm3": 1.2e+21, "distance_to_the_next_conduction_band_of_its_spin_eV": 0.0, "hole_mass_mₑ": 0.9, "hole_masses_by_direction_mₑ": {"along a": 0.45, "along b": 1.4, "normal to the ab plane": 2.8}, "hole_density_of_states_mass_mₑ": 0.9, "effective_density_of_valence_states_at_300_K_per_cm3": 2.2e+19, "distance_to_the_next_valence_band_of_its_spin_eV": 0.07}, "ground_state": {"method": "r²SCAN+rVV10", "program": "dft", "energy_above_hull_meV_per_atom": 2, "magnetic_order": "antiferromagnetic", "kind_of_order_is_decided_in_this_method": false}, "notes_on_the_results": {"notes": ["Electrons: 5.81 mₑ along b, 17.1 along a and 66 normal to the ab plane, with a harmonic mean of 12.2. Their density-of-states mass, with all bands and valleys, is 12.9 mₑ. At the edge's own wavevector, the next band of its spin lies 0.07 eV higher. Among the states within 0.1 eV of the edge, that vertical distance falls to zero.", "The gap of these bands, 0.79 eV, is well under HSE06's, 1.57, so their edges may be other states than the real ones, or have other shapes.", "The magnetic cell is twice as large as the crystal's primitive cell. That folds the bands, so the next band can be the same one, brought from another wavevector.", "The remaining notes are on the crystal's structure and ground state.", "The ground state's moments on plutonium are the spins alone, without the orbital moments that spin–orbit coupling brings. The real moments on plutonium, and their order, may be quite different, or they may vanish.", "The magnetic order is undecided, since the lowest states are too close to rank with confidence.", "The gap depends on the order: in r²SCAN+rVV10 and on the same k-points, another state, with a net moment of 5.0 μB per formula unit, has a gap that is 0.18 eV narrower."]}, "run_times": {"this_property": ["r²SCAN+rVV10 single point with band energies, 7 runs (24 atoms, 75 k-points, spin-polarised): from 1.9 min (bands at 30 k-points) to 8.6 min (bands at 253 k-points) on 16 vCPUs, summing to 32 min.", "BoltzTraP2, band interpolation and Boltzmann transport (24 atoms, 16 bands, 548 irreducible k-points): 12 s on 4 vCPUs (AMD EPYC).", "Together these used 8.6 vCPU-hours."]}}